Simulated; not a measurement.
{"formula": "BaGa4O7", "space_group": "C2/c", "property": "Seebeck coefficient against doping and temperature", "of": {"carriers": "electrons"}, "method": {"name": "Boltzmann equation at a constant relaxation time, on HSE06's bands with spin–orbit coupling, as our own script fitted them to its levels and r²SCAN's", "program": "The DFT code and BoltzTraP2 26.3.1", "known_error": "In our only tests with gaps over 1 eV in r²SCAN, on three oxides and TiCoSb, whose gaps reach 2.2 eV, it fell short of all 14 measured coefficients, typically by a third."}, "notes": ["BoltzTraP2 interpolated the bands from 182 k-points that symmetry leaves distinct, and misses further points near the edges by about 1 meV.", "Each mass is that of one parabolic band with as many electrons and the same conductivity or Seebeck coefficient.", "The values without an axis are for grains of all orientations side by side. In so low a symmetry the axes are the conductivity's principal ones, which are found anew at each doping and temperature.", "While one sign of carrier conducts, the coefficient depends on how the relaxation time changes with energy, and not on its length. The second set of values has scattering in proportion to the density of states, which in doped crystals missed measurements by more, nearly always falling short, and sometimes had the wrong sign.", "The highest power factor is sought among the dopings of 10¹⁷ to 10²¹ per cm³ that give the coefficient the carriers' own sign, and leave the Fermi level within 0.5 eV of the gap.", "Doping only moves the Fermi level in the static crystal's bands, which is crude at 10²¹ per cm³. Phonon drag and polarons are left out, and whether the crystal can be so doped or so heated isn't calculated.", "The remaining notes are on the crystal's structure and ground state.", "The gap in r²SCAN is typically 20 to 30% too narrow, by our tests."], "caution": "Some of these results are doubtful; see the notes after them.", "structure": {"cell": {"a": 13.663, "b": 9.41, "c": 5.786, "beta": 104.59}, "sites": [["Ba", "4e", 0, 0.1914, 0.25], ["Ga", "8f", 0.1211, 0.4362, 0.7788], ["Ga", "8f", 0.1736, 0.0871, 0.7945], ["O", "4e", 0, 0.4774, 0.25], ["O", "8f", 0.1221, 0.0367, 0.0458], ["O", "8f", 0.1274, 0.2585, 0.6693], ["O", "8f", 0.1861, 0.4401, 0.1078]], "relaxed_in": "r²SCAN", "starting_structure": "a calculated one from the Materials Project"}, "values": {"net_doping_per_cm3": [1e+18, 1e+19, 1e+20, 1e+21], "seebeck_coefficient_microvolt_per_K": {"300 K": [-369, -182, -53, null], "600 K": [-459, -265, -101, null], "900 K": [-513, -317, -139, null]}, "seebeck_coefficient_with_scattering_by_density_of_states_microvolt_per_K": {"300 K": [-320, -141, -33, null], "600 K": [-410, -219, -67, null], "900 K": [-462, -268, -98, null]}, "seebeck_coefficient_by_axis_microvolt_per_K": {"best conducting": {"300 K": [-369, -182, -53, null], "600 K": [-459, -265, -100, null], "900 K": [-512, -316, -138, null]}, "second": {"300 K": [-369, -182, -54, null], "600 K": [-459, -265, -101, null], "900 K": [-513, -317, -139, null]}, "third": {"300 K": [-369, -182, -54, null], "600 K": [-460, -265, -101, null], "900 K": [-513, -317, -140, null]}}, "conductivity_over_relaxation_time_1e18_per_ohm_m_s": {"300 K": [0.073, 0.72, 6.9, null], "600 K": [0.071, 0.71, 6.8, null], "900 K": [0.069, 0.69, 6.6, null]}, "conductivity_over_relaxation_time_by_axis_1e18_per_ohm_m_s": {"best conducting": {"300 K": [0.075, 0.75, 7.1, null], "600 K": [0.073, 0.73, 6.9, null], "900 K": [0.071, 0.71, 6.8, null]}, "second": {"300 K": [0.072, 0.72, 6.8, null], "600 K": [0.07, 0.7, 6.7, null], "900 K": [0.068, 0.68, 6.6, null]}, "third": {"300 K": [0.071, 0.71, 6.7, null], "600 K": [0.069, 0.69, 6.6, null], "900 K": [0.068, 0.67, 6.5, null]}}, "fermi_level_above_the_conduction_band_bottom_eV": {"300 K": [-0.04, 0.03, 0.2, null], "600 K": [-0.15, -0.02, 0.19, null], "900 K": [-0.27, -0.08, 0.17, null]}, "conductivity_mass_in_electron_masses": {"300 K": [0.39, 0.39, 0.41, null], "600 K": [0.4, 0.4, 0.42, null], "900 K": [0.41, 0.41, 0.43, null]}, "seebeck_mass_in_electron_masses": {"300 K": [0.38, 0.38, 0.39, null], "600 K": [0.38, 0.38, 0.39, null], "900 K": [0.39, 0.39, 0.39, null]}, "highest_power_factor_over_relaxation_time_1e10_W_per_m_K2_s": {"300 K": 2.6, "600 K": 7.1, "900 K": 13}, "doping_at_that_power_factor_per_cm3": {"300 K": 2e+19, "600 K": 6e+19, "900 K": 1e+20}, "seebeck_coefficient_at_that_power_factor_microvolt_per_K": {"300 K": -131, "600 K": -133, "900 K": -136}, "gap_of_these_bands_eV": 4.24}, "ground_state": {"method": "r²SCAN", "program": "dft", "energy_above_hull_meV_per_atom": 23, "magnetic_order": "none"}, "notes_on_the_results": {"notes": ["The bands are r²SCAN's, corrected by a fit to HSE06's own levels at 36 k-points. Near the edges the fit misses a point that is left out of it by about 1 meV, on average.", "The bands have a gap of 4.24 eV, against a gap of 3.09 eV in r²SCAN with spin–orbit coupling.", "Within 0.3 eV of their bottom, the conduction bands have minima at Γ (one valley).", "A null Seebeck coefficient at one doping is where the Fermi level would lie over 0.5 eV beyond the gap, which wasn't calculated.", "The remaining notes are on the crystal's structure and ground state.", "The crystal lies 23 meV per atom above another structure of this formula, one built by analogy with a form of BaFe₄O₇, in space group P6_3/m."]}, "run_times": {"this_property": ["r²SCAN+SOC single point with band energies, 5 runs (24 atoms, 30 k-points): from 24 s (bands at 6 k-points) to 69 s (bands at 72 k-points) on 16 vCPUs, summing to 3.6 min.", "Gaussian-process model of a hybrid's correction to the bands, 3 runs: 2 to 4 s each on 4 vCPUs (Intel Xeon), summing to 9 s.", "HSE06+SOC single point with band energies, 4 runs (24 atoms, 12 k-points, light settings): from 72 s (bands at 6 k-points) to 3.2 min (bands at 9 k-points) on 32 vCPUs (Intel Xeon), summing to 7.9 min.", "BoltzTraP2, band interpolation and Boltzmann transport (24 atoms, 14 bands, 182 irreducible k-points): 10 s on 4 vCPUs (Intel Xeon).", "BoltzTraP2, band interpolation and search for valleys (24 atoms, 14 bands, 182 irreducible k-points): 4 s on 4 vCPUs (Intel Xeon).", "Together these used 5.2 vCPU-hours."]}}